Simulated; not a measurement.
{"film": "Ni2Si", "face": "δ-Ni₂Si(100)", "precursor": "NiCl2", "co_reactants": ["SiH3Cl"], "about": "A calculated cycle of thermal atomic layer deposition (ALD), in growth on one face of the film itself, so it says nothing of nucleation on another material. Its values are calculated, and use a measurement only where they say so. The precursor and the process may never have been tried, and volatility wasn't calculated. * marks an adsorbed species, (g) a gas and (s) a solid. Formulas show which atoms are joined, and no multiple bonds.", "caveat": "In rev-vdW-DF2's tests of this slab with Cl, CO and an adatom, a finer k-mesh than the energies' moved an energy of adsorption by up to 0.007 eV (0.5%), a wider cell (where the site was the same) by 0.009 eV (0.7%), and more held layers by 0.07 eV (5.0%), where the percentages are of those energies' mean size. The film is taken to be this form of the crystal, though it may grow in another, or be amorphous.", "series": ["Thermal ALD on δ-Ni₂Si(100) with SiH3Cl, in which the metal's precursor changes", "Thermal ALD on δ-Ni₂Si(100) from NiCl2, in which the co-reactant changes", "Thermal ALD from NiCl2 and SiH3Cl, in which the film or its face changes"], "conditions": "NiCl2 at 10 Pa for 2 s, then SiH3Cl at 100 Pa for 10 s, each followed by 5 s in vacuum. Single NiCl2 units are in equilibrium with larger molecules, which are taken to land as such units with no barrier.", "method": {"slab": "The slab was cut from the crystal at rev-vdW-DF2's lattice (a = 5.016, b = 3.715, c = 7.040 Å), and is 6.9 Å thick, with its lowest 44% of atoms held and Ni outermost. In rev-vdW-DF2 it had the lowest surface energy, by only 1 to 3%, of 57 endings of 9 low-index faces that aren't polar, each in its smallest cell, at chemical potentials midway between those of the film's equilibria with its two neighbouring solids.", "dft": "Plane-wave PAW DFT in our DFT code. Each adsorbed fragment and each step was calculated alone on a slab about 11 to 14 Å wide. Learned potentials proposed poses and paths, and rev-vdW-DF2 gave the structures and the adsorbates' harmonic vibrations. r²SCAN+rVV10, optB88-vdW and RPBE are single points on those. optB88-vdW is close kin to rev-vdW-DF2, so their agreement shows little. RPBE has no dispersion, and can leave a molecule unbound on those structures, which acts as a false barrier to its landing, so its kinetics means little for bulky precursors.", "network": "The steps were listed by rule: the loss of each ligand, the scissions of small fragments, chosen transfers of H and of ligands, and the ways to volatile products. A step outside that list may be faster. A metal complex or silane that any of our cycles doses is taken only in the pose in which it lands, even where a step makes it on the face. Some have a form that is lower by 0.2 to about 2 eV, so such a step can be far too slow.", "rates": "Harmonic transition-state theory, on the adsorbates' own modes less a saddle's lowest, with those under 50 cm⁻¹ raised to that, and ideal gases with their full entropy. There's no tunnelling, and equivalent paths count once. Diffusion and a molecule's landing in its adsorbed state are assumed to have no barrier. An atom joins or leaves a solid, with no barrier, as a bare adatom. On a flat face a lone one usually lies well above the solid, so the last ligand may leave more easily at a real step or island. A metal atom can also do so with one of the face's O, as at a kink, and in a further run with one halogen. Either can give etching, which may or may not be real. Where DFT's layers of a compound film's own elements, or of Al or Zn, gather into islands, atoms also pass straight between those and the solids, which can speed etching as well as growth, though a step's values are a lone adatom's. Other atoms first have to leave theirs.", "simulation": "Our own mean-field rate equations, with 15 sites a nm² and nothing fitted to measurements, ran from the clean face for up to 100 cycles. Residues can go on building up for thousands, so even a growth that isn't marked as still changing may later fall, or stop. By-products never return, one with a metal, Si or B but no C or H leaves no faster than its vapour pressure in that functional allows (where it isn't also a reactant, and the calculated solids and 100 Pa of O2 can make it up; RPBE's is often many powers of ten above the others', and can give false etching), and the face keeps its structure. In a cycle, residues stay on top and block the face, and a solid that their chemical potentials favour is only noted. The precursor was also run by itself, on the steps that all its cycles on this face share, and once more with its metal's carbides, nitrides, oxides and phosphides free to grow and one atomic layer of the film within reach. Any carbon of its own can also become graphite, with no barrier, in a third such run, and in no other. In those three its own O, and its N except on a nitride, are crowded as its other fragments are. No other solid has a surface of its own, so the model can miss the growth of an oxide that ends a real window. The cycles ended sooner only where they repeated exactly, or were very slow to integrate. Any others are marked as still changing if their deposit varied by over 5% plus 0.005 atoms a nm² in the last 30, unless they swing. A swing's mean can depend on the time steps. The metal and each calculated compound of the film's two elements can grow, with no barrier to nucleation or to mixing, though a bare metal atom reaches a compound only through its pure solid, and one atomic layer of the earlier film can react in each cycle, or in the whole of a reactant's run by itself. Many windows rest on that depth. Si or B that nothing takes up stays adsorbed, so its dose limits itself by assumption. Bare foreign adatoms that are under 1e-20 a site name no solid, unless the face also holds islands of them, or bare carbon chains.", "crowding": "A fragment's binding weakens as in DFT's layers of it, or of one with the same two or more atoms other than H, and steeply beyond the densest, which a small cell can make too sharp for a large ligand. Any other, and NH3, is raised by the layer's spreading pressure times its van der Waals footprint, and if it's volatile by at most its binding. Any attraction in DFT's layers is left out, unless single atoms gather into islands. A gas with a calculated vapour pressure counts as volatile above 1e-4 Pa, a sharp switch that can itself start or stop the growth. Only this cycle's own layers lend their curves, so another cycle on this face may crowd the same fragment differently. A molecule that may lie on top of the layer takes almost no room, so one that evaporates slowly can pile up past a layer. A metal complex's saddle is raised as its reactants are, and any other by the mean of its two sides. There are no hydrogen bonds between unlike species, so NH3 and H2O are hindered too much. In 5678 of our rev-vdW-DF2 calculations of a fragment or a saddle in a layer of another, made after this rule was chosen, the mean rise was 0.52 eV, and 0.80 eV by this rule, whose mean error was 0.50 eV (77% of the rises' mean size). 40% of those layers were of O, CO, Cl or F, and 75% on pure metals. A full layer can jam, since a step's products need their whole size in it, which can give a false lack of growth. Growth can be very sensitive to those sizes: making one residue 7% smaller cut one cycle's a hundredfold, and giving fragments that differ only in H their own sizes, in place of one, moved some onsets by over 200 K, in several functionals alike. The model also assumes that H crowds only H, that bare metal atoms crowd only each other, that a co-reactant's own O, N, halogen, Si, B, Al or Zn species crowd only each other (but for O beside a halide or oxide precursor), and that all the rest crowd each other. In DFT's layers those groups do crowd each other. The assumption stands in for a real layer's defects and for reactions on top of it, so the groups' amounts can add up to more than a real face holds. One further run has a single group."}, "checks_against_measurements": ["This model missed our pass mark against published processes (70% of each outcome right, and temperatures within 50 K, better than guessing their median and 75% in order). So did an earlier version, whose cases guided its changes. It ran at its own doses, on flat faces, and is fitted to no case, but wasn't built blind to any. Growth counted, self-limited or not, at any temperature that the paper tried, unless one foreign solid stayed favoured. The figures are rev-vdW-DF2's. Its new cases are too few for a pass. Of 6 processes that grew the metal, it grew it in 3, but all of those are just old cases with one more dose. In 6 that grew an oxide or a nitride, it grew no metal, but nothing else either. For 7 precursors, its temperatures of decomposition were a mean 219 K from the published ones (42% of the absolute temperature; +162 K with its sign), or 120 K (23%; +40 K) if their carbon can become graphite, against 85 K for guessing their median. Many of the published ones are only upper bounds, and one is disputed. On the old cases, which are no test of the changes, it grew the metal in 19 of the 24 that did (RPBE in 4, and rev-vdW-DF2 in 2 if every adsorbate crowds every other), and wrongly in 3 of the 11 that didn't. It was off by 78 K (16%; +58 K) in 18 lowest reported temperatures of growth, against 47 K for guessing, and by 267 K (50%; +255 K) in 8 of decomposition, or 126 K (24%; +37 K) with graphite, against 86 K. Temperatures outside 50 to 650 °C count as those ends, and without graphite 9 of the 15 precursors didn't decompose below 650 °C. Most of the processes that grew the metal burn the ligands of Ru, Rh or Ir, and none confirms the model's growth from a chloride, or of a silicide or an aluminide.", "Against the tabulated enthalpies of 26 whole reactions of 12 precursors (halides, carbonyls and RuO₄), for each molecule of precursor, the mean absolute error was 1.57 eV (47% of the mean size) in rev-vdW-DF2, 1.59 (47%) in r²SCAN+rVV10, 1.94 (57%) in optB88-vdW and 1.76 (52%) in RPBE. Every one was too far uphill in every method, so the methods' spread doesn't show this error. VASP repeated three of them in all but RPBE, and was a further 0.05 to 0.36 eV uphill (2% to 13% of the error). In rev-vdW-DF2, 93 differences between them of over 0.3 eV (5.1 on average) were 15% off, and 95% had the right sign. So rev-vdW-DF2 missed our pass mark (0.5 eV and 15%). For 3 that burn two precursors' ligands, the mean absolute error was 5.53 eV (8.9% of the mean size) in rev-vdW-DF2, 4.46 (7.1%) in r²SCAN+rVV10, 5.67 (9.1%) in optB88-vdW and 4.88 (7.8%) in RPBE. So rev-vdW-DF2 missed our pass mark (the same).", "Against 15 barriers of small molecules on Ru, Rh, Ir and NiAl, derived from measurements (three are those of functionals that match molecular beams, one of them RPBE), the mean absolute error was 0.41 eV (46% of the mean size) in rev-vdW-DF2, 0.50 (55%) in r²SCAN+rVV10, 0.35 (39%) in optB88-vdW and 0.16 (18%) in RPBE. On average rev-vdW-DF2 put the 7 from the gas 0.56 eV (77%) too low, the 5 splittings on the surface 0.29 eV (31%) too low and the 3 recombinations 0.28 eV (22%) too high. In rev-vdW-DF2, 29 differences between them of over 0.2 eV (0.87 on average) were 58% off, and 86% had the right sign. So rev-vdW-DF2 missed our pass mark (0.2 eV and 25%, with differences under 50% off and 85% right in sign). RPBE met it. Trends between faces are barely tested. No measured case had a halogen, a precursor or a large ligand, or was on Mo or a silicide.", "Against 9 binding energies of H, O and small molecules on Ru, Rh and Ir, derived from measurements, the mean absolute error was 0.33 eV (29% of the mean size) in rev-vdW-DF2, 0.49 (43%) in r²SCAN+rVV10, 0.33 (29%) in optB88-vdW and 0.29 (25%) in RPBE. In rev-vdW-DF2, all of them were too strong. RPBE's error is mostly that of NH₃ and two alkanes, which it binds too weakly or not at all. In rev-vdW-DF2, 7 differences between them of over 0.2 eV (0.61 on average) were 25% off, and 100% had the right sign. So rev-vdW-DF2 missed our pass mark (0.2 eV and 25%, with differences under 50% off and 85% right in sign). Trends between faces are barely tested. No measured case had a halogen, a precursor or a large ligand, or was on Mo or a compound."], "this_network": {"fragments": 23, "steps": {"with a saddle": 29, "dropped, since a fragment of theirs falls apart by itself": 1}, "layers": 7}, "how_steps_are_given": "Each functional's list is the reaction energy and the barrier (electronic, in eV), and log10 of the rate constant per second at 200, 300 and 400 °C. All are for the bare face, and count from reactants that lie apart, so crowding changes them. A rate is the constant times each reactant's coverage, and a landing's is for one site at its dose's pressure. The bonds and the prefactor are rev-vdW-DF2's, and the prefactor goes with the electronic barrier at 300 °C. The lists of fastest steps rank only scissions, chosen transfers and desorption, and not additions or most other reverse steps, which may be faster.", "cycle": {"simulation": "rev-vdW-DF2's at 100 °C", "outcome": "self-limited growth, off the film's composition; a dose converts or removes nearly all of the main solid within reach, so the amounts may depend on that assumed depth", "its last cycle's balance for each Ni atom, to two figures, without traces but with side reactions, which an endless supply of gas can make huge": "0.5 [NiCl2]2(g) + 5.9 SiH3Cl(g) → NiSi2(s) + 0.11 SiHCl3(g) + 3.8 SiCl2(g) + 8.8 H2(g)", "doubt": "For its gases to leave at 100 °C, the model's crowding has to weaken their binding: SiCl2's by at least 1.3 eV. On a real face they may stay, or react in another way.", "route": "One closed route along that cycle's net flows, for one unit of NiSi2. Others run beside it, so its net reaction needn't be the balance.", "net": {"reaction": "1/2 [NiCl2]2(g) + 6 SiH3Cl(g) → NiSi2(s) + 4 SiCl2(g) + 9 H2(g)", "electronic energy, and free energy at 200, 300 and 400 °C with each gas at 1 bar, in eV": {"rev-vdW-DF2": [1.42, -2.58, -3.31, -4.06], "r²SCAN+rVV10": [3.13, -0.86, -1.6, -2.34], "optB88-vdW": [1.85, -2.15, -2.88, -3.62], "RPBE": [2.18, -1.82, -2.55, -3.29]}, "agreement": "The functionals agree on the sign at 300 °C, where they differ by up to 1.71 eV, or 66% of its mean size.", "by_other_methods": {"about": "Enthalpy at 298 K, partly from measurement. The gases and the solid's free atoms are in each method, in Gaussians, with rev-vdW-DF2's vibrations. The atoms condense by their elements' measured enthalpies of sublimation (CRC Handbook, 2000), and a compound forms from its elements in rev-vdW-DF2. It has no spin–orbit coupling, whose lowering of a heavy atom would put deposition further downhill. No rate or simulation uses it. Against the tabulated enthalpies of 12 reductions of gaseous halides and oxides by H₂, the mean absolute error was 0.46 eV (20% of the mean size) in ωB97M-V, 0.55 (23%) in ωB97M(2) and 0.35 (15%) in CCSD(T). So ωB97M-V missed our pass mark (0.5 eV and 15%). On the 26 reactions by which the slabs' methods were checked, the mean absolute error was 0.72 eV (21% of the mean size) in ωB97M-V, 0.85 (25%) in ωB97M(2) and 0.32 (9.4%) in CCSD(T). On the 3 that burn ligands, the mean absolute error was 1.68 eV (2.7% of the mean size) in ωB97M-V, 1.68 (2.7%) in ωB97M(2) and 0.32 (2.1%) in CCSD(T) (on the 1 that gave a value). No scored case had Rh or Ir. The double hybrid ωB97M(2) can break down on Ni and Co complexes: it gives 4.0 eV for Ni(CO)4 → Ni + 4 CO, over twice CCSD(T)'s 1.9. No scored case had Co.", "enthalpy_at_25_°C_eV": {"ωB97M-V": 2.08, "ωB97M(2)": 2.54}}}, "doses": [{"dose": "NiCl2", "sum": "1/2 [NiCl2]2(g) + 3/2 Si* → 1/2 Ni2Si(s) + SiCl2(g)", "steps": [{"step": "[NiCl2]2(g) → 2 NiCl2*", "times": "1/2", "rev-vdW-DF2": [-6.69, 0.0, 3.5, 2.4, 1.1], "r²SCAN+rVV10": [0.0], "optB88-vdW": [-6.52, 0.0, 3.4, 2.2, 0.9], "RPBE": [-4.82, 0.0, 0.0, -1.1, -2.0]}, {"step": "NiCl2* + Si* → NiCl* + SiCl*", "note": "Its top is the highest of several saddles.", "rev-vdW-DF2": [0.03, 0.25, 10.1, 10.5, 10.9], "r²SCAN+rVV10": [0.01, 0.23, 10.2, 10.6, 10.9], "optB88-vdW": [0.05, 0.25, 10.0, 10.5, 10.8], "RPBE": [-0.15, 0.32, 9.3, 9.9, 10.3], "bonds_at_the_saddle": "Ni–Cl 2.33 Å, Cl–Si 2.99 Å", "log10_prefactor": 12.7}, {"step": "NiCl* → Ni* + Cl*", "rev-vdW-DF2": [0.12, 0.25, 9.9, 10.3, 10.7], "r²SCAN+rVV10": [0.23, 0.35, 8.9, 9.5, 10.0], "optB88-vdW": [0.05, 0.2, 10.4, 10.8, 11.1], "RPBE": [0.07, 0.21, 10.3, 10.7, 11.0], "bonds_at_the_saddle": "Ni–Cl 3.02 Å", "log10_prefactor": 12.6}, {"step": "SiCl* + Cl* → SiCl2*", "rev-vdW-DF2": [0.13, 0.24, 9.9, 10.3, 10.6], "r²SCAN+rVV10": [0.01, 0.18, 10.5, 10.8, 11.1], "optB88-vdW": [0.16, 0.25, 9.8, 10.2, 10.5], "RPBE": [0.35, 0.44, 7.7, 8.5, 9.1], "bonds_at_the_saddle": "Si–Cl 2.75 Å", "log10_prefactor": 12.4}, {"step": "SiCl2* → SiCl2(g)", "rev-vdW-DF2": [-10.8, -5.9, -2.6], "r²SCAN+rVV10": [3.21, 3.21, -16.2, -10.5, -6.4], "optB88-vdW": [2.56, 2.56, -9.3, -4.7, -1.5], "RPBE": [1.88, 1.88, -2.0, 1.3], "log10_prefactor": 17.8}, {"step": "Ni* → Ni(s)", "reaction_energy_eV": {"rev-vdW-DF2": -0.06, "r²SCAN+rVV10": -0.2, "optB88-vdW": -0.02, "RPBE": 0.08}}, {"step": "1/2 Ni(s) + Si* → 1/2 NiSi2(s)", "times": "2", "reaction_energy_eV": {"rev-vdW-DF2": -0.05, "r²SCAN+rVV10": -0.16, "optB88-vdW": -0.03, "RPBE": 0.04}}, {"step": "2/3 NiSi2(s) → 1/3 Ni2Si(s) + Si*", "times": "3/4", "reaction_energy_eV": {"rev-vdW-DF2": -0.32, "r²SCAN+rVV10": -0.2, "optB88-vdW": -0.32, "RPBE": -0.39}}, {"step": "NiSi2(s) → NiSi(s) + Si*", "times": "1/2", "reaction_energy_eV": {"rev-vdW-DF2": -0.44, "r²SCAN+rVV10": -0.28, "optB88-vdW": -0.45, "RPBE": -0.49}}, {"step": "2 NiSi(s) → Ni2Si(s) + Si*", "times": "1/4", "reaction_energy_eV": {"rev-vdW-DF2": -0.07, "r²SCAN+rVV10": -0.05, "optB88-vdW": -0.05, "RPBE": -0.2}}]}, {"dose": "SiH3Cl", "sum": "1/2 Ni2Si(s) + 6 SiH3Cl(g) → NiSi2(s) + 3 SiCl2(g) + 9 H2(g) + 3/2 Si*", "steps": [{"step": "SiH3Cl(g) → SiH3Cl*", "times": "6", "rev-vdW-DF2": [-1.84, 0.0, 5.0, 5.0, 4.9], "r²SCAN+rVV10": [-2.12, 0.0, 5.0, 5.0, 4.9], "optB88-vdW": [-1.7, 0.0, 5.0, 5.0, 4.9], "RPBE": [-1.07, 0.0, 5.0, 5.0, 4.9]}, {"step": "SiH3Cl* → SiH2Cl* + H*", "times": "6", "rev-vdW-DF2": [-0.38, 0.04, 12.9, 13.0, 13.0], "r²SCAN+rVV10": [-0.49, 0.04, 12.9, 13.0, 13.0], "optB88-vdW": [-0.24, 0.05, 12.8, 12.9, 12.9], "RPBE": [-0.37, 0.05, 12.8, 12.9, 12.9], "bonds_at_the_saddle": "Si–H 2.10 Å", "log10_prefactor": 13.3}, {"step": "SiH2Cl* → SiHCl* + H*", "times": "6", "rev-vdW-DF2": [0.29, 0.3, 10.7, 11.2, 11.6], "r²SCAN+rVV10": [0.35, 0.35, 10.1, 10.8, 11.3], "optB88-vdW": [0.3, 0.33, 10.4, 10.9, 11.3], "RPBE": [0.25, 0.28, 10.9, 11.4, 11.7], "bonds_at_the_saddle": "Si–H 2.27 Å", "log10_prefactor": 13.9}, {"step": "SiHCl* → SiCl* + H*", "times": "6", "rev-vdW-DF2": [0.13, 0.24, 11.1, 11.5, 11.8], "r²SCAN+rVV10": [0.31, 0.31, 10.4, 11.0, 11.4], "optB88-vdW": [0.12, 0.28, 10.7, 11.2, 11.5], "RPBE": [-0.11, 0.21, 11.4, 11.8, 12.0], "bonds_at_the_saddle": "Si–H 2.22 Å", "log10_prefactor": 13.6}, {"step": "SiCl* → Cl* + Si*", "times": "3", "rev-vdW-DF2": [-0.21, 0.32, 8.9, 9.5, 9.9], "r²SCAN+rVV10": [-0.26, 0.32, 9.0, 9.6, 10.0], "optB88-vdW": [-0.17, 0.35, 8.6, 9.2, 9.7], "RPBE": [0.03, 0.52, 6.8, 7.8, 8.4], "bonds_at_the_saddle": "Si–Cl 2.28 Å", "log10_prefactor": 12.3}, {"step": "SiCl* + Cl* → SiCl2*", "times": "3", "values": "as above"}, {"step": "SiCl2* → SiCl2(g)", "times": "3", "values": "as above"}, {"step": "Ni2Si(s) + Si* → 2 NiSi(s)", "times": "1/2", "reaction_energy_eV": {"rev-vdW-DF2": 0.07, "r²SCAN+rVV10": 0.05, "optB88-vdW": 0.05, "RPBE": 0.2}}, {"step": "NiSi(s) + Si* → NiSi2(s)", "reaction_energy_eV": {"rev-vdW-DF2": 0.44, "r²SCAN+rVV10": 0.28, "optB88-vdW": 0.45, "RPBE": 0.49}}, {"step": "2 H* → H2*", "times": "9", "rev-vdW-DF2": [-0.04, 0.4, 9.3, 10.1, 10.7], "r²SCAN+rVV10": [-0.05, 0.37, 9.7, 10.4, 10.9], "optB88-vdW": [-0.09, 0.4, 9.4, 10.2, 10.7], "RPBE": [-0.01, 0.47, 8.7, 9.6, 10.2], "bonds_at_the_saddle": "H–H 1.59 Å", "log10_prefactor": 13.7}, {"step": "H2* → H2(g)", "times": "9", "rev-vdW-DF2": [0.58, 0.58, 9.0, 9.9, 10.6], "r²SCAN+rVV10": [0.73, 0.73, 7.4, 8.6, 9.5], "optB88-vdW": [0.52, 0.52, 9.7, 10.5, 11.1], "RPBE": [0.37, 0.37, 11.2, 11.7, 12.1], "log10_prefactor": 15.0}]}]}, "competing_reactions": {"fastest_steps_of_each_reactant_and_ligand": {"NiCl2*": [{"step": "NiCl2* → NiCl* + Cl*", "rev-vdW-DF2": [-0.18, 0.22, 10.5, 10.9, 11.2], "r²SCAN+rVV10": [-0.25, 0.22, 10.4, 10.8, 11.1], "optB88-vdW": [-0.13, 0.24, 10.2, 10.7, 11.0], "RPBE": [-0.12, 0.22, 10.4, 10.8, 11.1], "bonds_at_the_saddle": "Ni–Cl 2.87 Å", "log10_prefactor": 12.8}, {"step": "NiCl2* + Si* → NiCl* + SiCl*", "values": "as above"}, {"step": "NiCl2* + SiH3* → NiCl* + SiH3Cl*", "note": "In DFT further bonds parted beyond its top.", "rev-vdW-DF2": [0.38, 1.07, 1.6, 3.7, 5.1], "r²SCAN+rVV10": [0.45, 1.25, -0.3, 2.0, 3.7], "optB88-vdW": [0.33, 0.92, 3.2, 5.0, 6.2], "RPBE": [0.31, 0.96, 4.6, 5.9], "bonds_at_the_saddle": "Ni–Cl 2.94 Å, Cl–Si 2.52 Å", "log10_prefactor": 13.0}, {"step": "NiCl2* → NiCl2(g)", "rev-vdW-DF2": [3.88, 3.88, -23.6, -16.5, -11.6], "r²SCAN+rVV10": [3.69, 3.69, -21.6, -14.9, -10.2], "optB88-vdW": [3.79, 3.79, -22.5, -15.7, -10.9], "RPBE": [2.74, 2.74, -11.5, -6.5, -3.1], "log10_prefactor": 17.6}], "SiH3Cl*": [{"step": "SiH3Cl* → SiH2Cl* + H*", "values": "as above"}, {"step": "SiH3Cl* → SiH3* + Cl*", "rev-vdW-DF2": [-0.56, 0.6, 6.5, 7.6, 8.4], "r²SCAN+rVV10": [-0.7, 0.62, 6.4, 7.5, 8.3], "optB88-vdW": [-0.46, 0.64, 6.1, 7.3, 8.1], "RPBE": [-0.43, 0.66, 5.9, 7.1, 7.9], "bonds_at_the_saddle": "Si–Cl 3.14 Å", "log10_prefactor": 12.9}, {"step": "SiH3Cl* → SiH3Cl(g)", "rev-vdW-DF2": [1.84, 1.84, -2.5, 0.9, 3.2], "r²SCAN+rVV10": [2.12, 2.12, -5.4, -1.6, 1.1], "optB88-vdW": [1.7, 1.7, -1.0, 2.1, 4.2], "RPBE": [1.07, 1.07, 5.8, 7.7, 9.0], "log10_prefactor": 17.0}]}, "the_precursor_alone": {"about": "One dose and purge of the precursor on the clean face at 400 °C, in rev-vdW-DF2's simulation.", "gases_given_off_less_taken_up_per_nm2": {"NiCl2(g)": -29, "Cl2(g)": 16, "SiCl4(g)": 5.0, "[NiCl2]2(g)": -0.12}, "left_on_each_nm2": {"Ni*": 3.8, "NiCl2*": 3.4, "Cl*": 0.57, "NiCl*": 0.13}, "doubt": "For its gases to leave at 400 °C, the model's crowding has to weaken their binding: Cl2's by at least 2.0 eV. On a real face they may stay, or react in another way.", "one_of_its_routes": "NiCl2(g) → Ni(s) + Cl2(g)", "steps": [{"step": "NiCl2(g) → NiCl2*", "rev-vdW-DF2": [-3.88, 0.0, 3.4, 3.8, 3.8], "r²SCAN+rVV10": [-3.69, 0.0, 3.2, 3.8, 3.8], "optB88-vdW": [-3.79, 0.0, 3.5, 3.8, 3.8], "RPBE": [-2.74, 0.0, 3.9, 3.8, 3.8]}, {"step": "NiCl2* → NiCl* + Cl*", "values": "as above"}, {"step": "NiCl* → Ni* + Cl*", "values": "as above"}, {"step": "2 Cl* → Cl2(g)", "note": "No minimum was found for Cl2*, whose pieces stand for it.", "rev-vdW-DF2": [4.29, 4.29, -29.4, -21.6, -16.1], "r²SCAN+rVV10": [4.76, 4.76, -34.3, -25.7, -19.6], "optB88-vdW": [4.29, 4.29, -29.3, -21.5, -16.0], "RPBE": [3.57, 3.57, -21.7, -15.2, -10.7], "log10_prefactor": 16.2}, {"step": "Ni* → Ni(s)", "values": "as above"}]}, "by_thermodynamics": {"about": "Each reactant's most favourable overall reaction by itself or with the film, whatever its rate, among the calculated solids and this network's gases, by rev-vdW-DF2's free energy at 300 °C.", "NiCl2": {"reaction": "55/14 Ni2Si(s) + NiCl2(g) → 2/7 Ni31Si12(s) + 1/2 SiCl4(g)", "electronic energy, and free energy at 200, 300 and 400 °C with each gas at 1 bar, in eV": {"rev-vdW-DF2": [-2.46, -1.95, -1.85, -1.75], "r²SCAN+rVV10": [-2.12, -1.62, -1.51, -1.41], "optB88-vdW": [-2.48, -1.97, -1.86, -1.76], "RPBE": [-1.92, -1.41, -1.31, -1.21]}, "agreement": "The functionals agree on the sign at 300 °C, where they differ by up to 0.55 eV, or 34% of its mean size."}, "SiH3Cl": {"reaction": "3/4 Ni2Si(s) + SiH3Cl(g) → 3/2 NiSi(s) + 1/4 SiCl4(g) + 3/2 H2(g)", "electronic energy, and free energy at 200, 300 and 400 °C with each gas at 1 bar, in eV": {"rev-vdW-DF2": [-0.48, -0.79, -0.85, -0.9], "r²SCAN+rVV10": [-0.42, -0.73, -0.79, -0.85], "optB88-vdW": [-0.39, -0.7, -0.75, -0.81], "RPBE": [-0.24, -0.56, -0.61, -0.67]}, "agreement": "The functionals agree on the sign at 300 °C, where they differ by up to 0.24 eV, or 32% of its mean size."}}, "decomposition_in_the_gas": {"method": "Single points in Gaussian bases in our DFT code, on PBE0-D3(BJ) structures, for the single steps that a search with the learned potential OrbMol-v2 found likeliest. Saddles have transition-state theory's rates, and bonds that break without one a ceiling, from rejoining at every collision. The rates are for 10 Pa of the vapour in 100 Pa of N2, and are forward ones alone, so less is lost where the products rejoin. Surfaces, chains and routes of several steps aren't counted, and can be far faster. Against 5 measured rates of silanes' and aluminium alkyls' eliminations at high pressure, the rates were off by a mean factor of 18.1 in ωB97M-V, 19.8 in PBE0-D3(BJ) and 86.0 in r²SCAN-D4. As free-energy barriers, in ωB97M-V, 8 differences between them of over 0.2 eV (0.68 on average) were 29% off, and 100% had the right sign. So ωB97M-V missed our pass mark (tenfold, with differences under 50% off and 85% right in sign). No transition metal's rate was checked, nor the slowing at low pressure. These rates aren't in the simulation.", "NiCl2": {"fastest_at_400_°C": "NiCl2 → NiCl + Cl", "doubts": ["These are the rates of the route through single NiCl2 alone, and neither the vapour's rate nor a ceiling on it: at 300 °C it's mostly oligomers, which may decompose far faster by themselves."], "log10 of the calculated channels' forward rate per second at 200, 300 and 400 °C": {"ωB97M-V": [-29.8, -21.9, -16.8], "PBE0-D3(BJ)": [-31.4, -23.2, -17.9], "r²SCAN-D4": [-35.1, -26.2, -20.6], "ωB97M(2)": [-28.6, -20.9, -16.0], "CCSD(T)": [-32.5, -24.1, -18.7]}, "notes_on_the_results": {"doubts": ["The splitting of Ni2Cl4 isn't counted as decomposition. In ωB97M-V, under 0.1% of the formula units in 10 Pa are single NiCl2 at 100 °C, and 96.7% at 400 °C. The total lacks their reactions with each other, and the oligomers' own channels."]}}, "SiH3Cl": {"fastest_at_400_°C": "SiH3Cl → SiHCl + H2", "log10 of the calculated channels' forward rate per second at 200, 300 and 400 °C": {"ωB97M-V": [-16.1, -11.2, -7.7], "PBE0-D3(BJ)": [-14.9, -10.2, -6.9], "r²SCAN-D4": [-14.4, -9.8, -6.6], "ωB97M(2)": [-17.2, -12.1, -8.5], "CCSD(T)": [-16.5, -11.5, -8.0]}}}}, "simulated_growth": {"about": "Simulated every 25 °C. Growth is the metal's atoms a nm² in the last cycle, and counts from 0.15. It's unlimited, as in chemical vapour deposition, if it's over 30 or if a dose of the precursor by itself still deposits over a quarter as much after 200 to 1,900 s of it, on the shared steps, which lack any traps or routes that this cycle's add. That deposit may then still be changing, by tenfold or more. What one reactant deposits otherwise is named at about that share, and etching is a net loss of the metal. Such rates assume an endless supply of gas. Self-limited growth needn't be saturated, since the cycle may clear the residues that stop a reactant by itself. A window is where growth is self-limited, the metal's share of the deposit is within 9 at.% of the film's, the precursor doesn't go on depositing with its residues, and no foreign solid is named. One is named only if it's favoured at the end of every dose (in unlimited growth, of the precursor's), among the elements and the incomplete set of compounds, nearly all binary, that were calculated. The face also has to hold over one atom a nm² of each of its foreign elements, even if only in whole ligands, so a solid may be favoured within a window too. Of several, the one that gains most for each of its atoms is named, though another may be more stable. Where the cycles swing, and no solid passes that test in all of them, one that passes it in over half of them is named. All four functionals put every checked deposition from a halide, a carbonyl or RuO4 too far uphill, by about half of its enthalpy's mean size, so a lack of growth, or etching, may be false even where they agree.", "doubt": "For this halide the functionals may err downhill. rev-vdW-DF2's enthalpy of NiCl2(g) → Ni(s) + Cl2(g) at 25 °C is 0.29 eV, 63% under CCSD(T)'s 0.78 (which uses the metal's measured sublimation), and optB88-vdW's is near it. So their growth, above all by the precursor alone, may be false or begin too cold. Any metal from the precursor by itself grows at this compound face's rates, though it would soon cover the face, so such growth may be false. In rev-vdW-DF2 NiCl2's dose is over 10,000 times its vapour pressure at 50 to 275 °C, so it would probably just condense there. The model doesn't let it, so any growth there may be false. Growth counts as self-limited at 450 to 650 °C in RPBE, though it's unlimited at a lower temperature. Only thresholds tell the two apart, so it may still rise in step with the dose. In rev-vdW-DF2 at 50 to 400 °C a dose converts or removes nearly all of the main solid in the one layer within reach, so with a deeper reach it might go on. Near or below the simulated amounts of Si*, DFT's layers rebuild the face or react, so their saturation is unsure, and a real face may go on reacting. Whether rev-vdW-DF2 has a window rests on which adsorbates are assumed to crowd each other.", "rev-vdW-DF2": {"outcomes": {"50 to 125 °C": "self-limited growth, off the film's composition; a dose converts or removes nearly all of the main solid within reach, so the amounts may depend on that assumed depth", "150 to 300 °C": "unlimited growth, off the film's composition, with solid NiCl2 favoured; a dose converts or removes nearly all of the main solid within reach, so the amounts may depend on that assumed depth", "325 to 650 °C": "unlimited growth, off the film's composition; a dose converts or removes nearly all of the main solid within reach, so the amounts may depend on that assumed depth"}, "°C": [100, 150, 200, 250, 300, 350, 400], "Ni in a cycle": [18, 33, 35, 38, 59, 63, 67], "Si in a cycle": [37, 66, 70, 76, 120, 130, 130], "Ni from the precursor alone": [0, 0.089, 0.76, 3.0, 6.7, 11, 16]}, "r²SCAN+rVV10": {"outcomes": {"50 °C": "self-limited growth, off the film's composition", "75 to 125 °C": "self-limited growth, off the film's composition; a dose converts or removes nearly all of the main solid within reach, so the amounts may depend on that assumed depth", "150 to 300 °C": "unlimited growth, off the film's composition, with solid NiCl2 favoured; a dose converts or removes nearly all of the main solid within reach, so the amounts may depend on that assumed depth", "325 to 650 °C": "unlimited growth, off the film's composition; a dose converts or removes nearly all of the main solid within reach, so the amounts may depend on that assumed depth"}, "°C": [100, 150, 200, 250, 300, 350, 400], "Ni in a cycle": [26, 33, 35, 38, 56, 61, 60], "Si in a cycle": [53, 66, 70, 75, 110, 120, 120], "Ni from the precursor alone": [0, 0, 0.02, 0, 0, 0, 0]}, "optB88-vdW": {"outcomes": {"50 to 125 °C": "self-limited growth, off the film's composition; a dose converts or removes nearly all of the main solid within reach, so the amounts may depend on that assumed depth", "150 to 300 °C": "unlimited growth, off the film's composition, with solid NiCl2 favoured; a dose converts or removes nearly all of the main solid within reach, so the amounts may depend on that assumed depth", "325 to 650 °C": "unlimited growth, off the film's composition; a dose converts or removes nearly all of the main solid within reach, so the amounts may depend on that assumed depth"}, "°C": [100, 150, 200, 250, 300, 350, 400], "Ni in a cycle": [21, 32, 32, 45, 50, 50, 51], "Si in a cycle": [42, 63, 65, 90, 100, 100, 100], "Ni from the precursor alone": [0, 0.03, 0.068, 0.3, 0.74, 2.4]}, "RPBE": {"outcomes": {"50 to 300 °C": "self-limited growth, off the film's composition; a dose converts or removes nearly all of the main solid within reach, so the amounts may depend on that assumed depth", "325 to 425 °C": "unlimited growth, off the film's composition; a dose converts or removes nearly all of the main solid within reach, so the amounts may depend on that assumed depth", "450 to 650 °C": "self-limited growth, off the film's composition; a dose converts or removes nearly all of the main solid within reach, so the amounts may depend on that assumed depth"}, "°C": [100, 150, 200, 250, 300, 350, 400], "Ni in a cycle": [22, 24, 25, 25, 30, 41, 35], "Si in a cycle": [44, 47, 50, 50, 59, 82, 70], "Ni from the precursor alone": [0, 0, 0, 0, 0, 0, 0]}, "rev-vdW-DF2, if every adsorbate crowds every other": {"50 °C": "self-limited growth, off the film's composition, with solid NiCl2 favoured", "200 to 250 °C": "self-limited growth, off the film's composition; a dose converts or removes nearly all of the main solid within reach, so the amounts may depend on that assumed depth", "275 to 300 °C": "unlimited growth, off the film's composition, with solid NiCl2 favoured; a dose converts or removes nearly all of the main solid within reach, so the amounts may depend on that assumed depth", "325 to 650 °C": "unlimited growth, off the film's composition; a dose converts or removes nearly all of the main solid within reach, so the amounts may depend on that assumed depth"}, "rev-vdW-DF2, if a metal atom can join or leave the film with one halogen, as at a kink": {"50 to 100 °C": "self-limited growth, off the film's composition; a dose converts or removes nearly all of the main solid within reach, so the amounts may depend on that assumed depth", "125 to 300 °C": "unlimited growth, off the film's composition, with solid NiCl2 favoured; a dose converts or removes nearly all of the main solid within reach, so the amounts may depend on that assumed depth", "325 to 650 °C": "unlimited growth, off the film's composition; a dose converts or removes nearly all of the main solid within reach, so the amounts may depend on that assumed depth"}}, "one_simulated_cycle": {"about": "Cycle 100 of rev-vdW-DF2's simulation at 100 °C, on each nm². Only the largest amounts are given.", "doses": [{"dose": "NiCl2", "gases_given_off_less_taken_up": {"SiCl2(g)": 12, "[NiCl2]2(g)": -9.2, "SiCl4(g)": 0.17, "NiCl2(g)": -0.013}, "left_after_its_purge": {"Cl*": 7.0, "SiCl3*": 1.8, "SiCl2*": 1.1}, "change_in_solids": {"Ni2Si(s)": 12, "NiSi2(s)": -5.0, "Ni3Si2(s)": 0.024}}, {"dose": "SiH3Cl", "gases_given_off_less_taken_up": {"H2(g)": 160, "SiH3Cl(g)": -110, "SiCl2(g)": 57, "SiHCl3(g)": 2.0}, "left_after_its_purge": {"Si*": 18, "Cl*": 3.5}, "change_in_solids": {"NiSi2(s)": 24, "Ni2Si(s)": -12, "Ni3Si2(s)": -0.024}}]}, "simulated_window_up_to_400_°C": {"rev-vdW-DF2": "none", "r²SCAN+rVV10": "none", "optB88-vdW": "none", "RPBE": "none", "agreement": "No functional has one.", "rev-vdW-DF2, if every adsorbate crowds every other": "75 to 175 °C", "rev-vdW-DF2, if a metal atom can join or leave the film with one halogen, as at a kink": "none", "self-limited growth, without the window's other conditions": {"rev-vdW-DF2": "50 to 125 °C", "r²SCAN+rVV10": "50 to 125 °C", "optB88-vdW": "50 to 125 °C", "RPBE": "50 to 300 °C"}}}